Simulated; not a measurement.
{"formula": "CaPuGe2O7", "space_group": "C2", "property": "effective masses", "method": {"name": "r²SCAN without spin–orbit coupling or phonons, as the bare bands' conductivity masses, averaged over each edge's carriers at 300 K", "program": "The DFT code and BoltzTraP2 26.3.1"}, "notes": ["A carrier's mass is the harmonic mean over directions.", "The distance to the next band is the least at one k-point, among the states within 0.1 eV of the edge.", "The masses are averaged over magnetic domains.", "A density-of-states mass is that of one band with both spins which would hold as many carriers.", "The moments are held in their order, which a real crystal may have lost at 300 K. Another order, even of nearly the same energy, can halve or double a heavy mass.", "Values are capped at 50 mₑ. A heavier mass is only rough, and the interpolation's noise can make it far too light.", "In reality an actinide's 5f bands are much changed by spin–orbit coupling and by correlation, which are left out, so the figures for any edge that is made of them are only a rough guide.", "Coordinates of k are in the reciprocal axes of the conventional cell.", "The remaining notes are on the crystal's structure and ground state.", "A partly filled 5f shell has several states in r²SCAN, and a calculation can end in one that is up to 0.1 eV per atom above the lowest, with another gap and another ranking of the magnetic orders.", "r²SCAN puts the filled 5f levels of plutonium too high and the empty ones too low, so the real gap may be much wider than r²SCAN's, as it was by 1.5 to 2 eV in our tests of three dioxides.", "r²SCAN can choose the wrong magnetic order, or give one to a crystal that really has none."], "caution": "Some of these results are doubtful; see the notes after them.", "values": {"electron_mass_mₑ": 43, "electron_masses_by_direction_mₑ": {"at 23° from c": 31, "along b": 47, "at 3° from [101]": "over 50"}, "electron_density_of_states_mass_mₑ": 15, "effective_density_of_conduction_states_at_300_K_per_cm3": 1.5e+21, "conduction_bottom_at": "near k = (0.22, 0.45, −0.43)", "distance_to_the_next_conduction_band_of_its_spin_eV": 0.32, "distance_to_the_conduction_bottom_of_the_other_spin_eV": 0.94, "hole_mass_mₑ": 8.8, "hole_masses_by_direction_mₑ": {"along b": 6.5, "at 6° from a": 6.9, "at 6° from the normal to the ab plane": 23}, "hole_density_of_states_mass_mₑ": 5.2, "effective_density_of_valence_states_at_300_K_per_cm3": 3e+20, "valence_top_at": "Γ", "distance_to_the_next_valence_band_of_its_spin_eV": 0.19, "distance_to_the_valence_top_of_the_other_spin_eV": 1.54}, "structure": {"cell": {"a": 7.099, "b": 9.267, "c": 4.954, "beta": 102.37}, "sites": [["Ca", "2a", 0, 0, 0], ["Pu", "2a", 0, 0.6131, 0], ["Ge", "4c", 0.2195, 0.2928, 0.414], ["O", "2b", 0, 0.2439, 0.5], ["O", "4c", 0.1103, 0.802, 0.2746], ["O", "4c", 0.2087, 0.4518, 0.2226], ["O", "4c", 0.2437, 0.6431, 0.7858]], "relaxed_in": "r²SCAN", "starting_structure": "a calculated one from the Alexandria database"}, "ground_state": {"method": "r²SCAN", "program": "dft", "energy_above_hull_meV_per_atom": 62, "magnetic_order": "ferromagnetic", "kind_of_order_is_decided_in_this_method": false}, "notes_on_the_results": {"notes": ["Electrons, whose edge lies at a point near k = (0.22, 0.45, −0.43): 31.2 mₑ at 23° from c, 46.8 along b and 62 at 3° from [101], with a harmonic mean of 43.2. Their density-of-states mass, that of one band with both spins which would hold as many carriers as all their valleys do, is 15.4 mₑ. At the edge's own wavevector, the next band of its spin lies 0.49 eV higher. Among the states within 0.1 eV of the edge, that vertical distance falls to about 0.32 eV. The other spin's edge lies about 0.94 eV higher.", "HSE06 puts the conduction bottom at zone-boundary point k = (0, 1, 0), so the electrons' masses may differ from these.", "HSE06 puts the valence top at zone-boundary point k = (0, 0, 0.5), so the holes' masses may differ from these.", "The gap of these bands, 1.30 eV, is well under HSE06's, 3.42, so their edges may be other states than the real ones, or have other shapes.", "The remaining notes are on the crystal's structure and ground state.", "The ground state's moments on plutonium are the spins alone, without the orbital moments that spin–orbit coupling brings. The real moments on plutonium, and their order, may be quite different, or they may vanish.", "The magnetic order is undecided, since the lowest states are too close to rank with confidence.", "A distortion to a lower symmetry strains the crystal by up to 0.5% and shifts atoms by up to 0.05 Å, which is averaged out in the structure that is given."], "on_the_method": {"known_error": "We have no test on magnets or on bands as narrow as its electrons' and holes', whose masses depend strongly on the functional, and whose real carriers often hop as small polarons."}}, "run_times": {"this_property": ["r²SCAN single point with band energies, 5 runs (11 atoms, 280 k-points, spin-polarised): from 2.8 min (bands at 1 k-point) to 4.2 min (bands at 320 k-points) on 16 vCPUs (Intel Xeon), summing to 17 min.", "BoltzTraP2, band interpolation and Boltzmann transport (11 atoms, 6 bands, 435 irreducible k-points): 8 s on 4 vCPUs (AMD EPYC).", "Together these used 4.5 vCPU-hours."]}}